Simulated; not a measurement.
{"formula": "Ti2VW", "space_group": "F-43m", "property": "magnetic ground state among collinear orders", "method": {"name": "r²SCAN", "program": "dft", "known_error": "On metals of V to Ni other than oxides and halides in our tests, it told rightly whether a magnet has a net moment or is an antiferromagnet in 82 of 96, made strong magnets' net moments 14% too large on average, and gave moments to 13 of 22 that have no magnetic order. Its competing phases and elements may have used any of our builds. Put on one zero, their energies agreed within 0.13 meV per atom in nine of ten, but about one magnetic run in fifty ended in another state."}, "notes": ["The moments are spins alone, and a site's is that within a sphere whose radius is about 0.4 of its atom's shortest bond.", "A label such as Ti1 counts that element's sites, in the structure's order.", "The values with spin–orbit coupling rest on a further run, with no atom moved and the spins started along c. All the others leave it out.", "The polarisation is averaged over about 0.1 eV.", "Moments that are too large can reverse the polarisation's sign, as they do in iron.", "In our tests r²SCAN made most magnetic metals' net moments too large, a few by over half. A weak moment can be several times too large, and even a large one may not be real."], "caution": "Some of these results are doubtful; see the notes after them.", "structure": {"cell": {"a": 6.315}, "sites": [["Ti", "4a", 0, 0, 0], ["Ti", "4c", 0.25, 0.25, 0.25], ["V", "4b", 0.5, 0.5, 0.5], ["W", "4d", 0.75, 0.75, 0.75]], "relaxed_in": "r²SCAN", "starting_structure": "a calculated one from the Open Quantum Materials Database"}, "values": {"magnetic_order": "ferromagnetic", "kind_of_order_is_decided_in_this_method": true, "net_moment_μB_per_formula_unit": 2.37, "magnetisation_T": 0.44, "site_moments_μB": {"Ti1": 0.37, "Ti2": 0.83, "V": 1.13, "W": -0.44}, "spin_polarisation_at_fermi_level_percent": 4, "with_spin_orbit": {"sizes_of_spin_moments_μB": {"Ti": {"from": 0.38, "to": 0.84}, "V": 1.13, "W": 0.43}, "net_spin_moment_μB_per_formula_unit": 2.39}, "without_it_on_the_same_k_points": {"sizes_of_spin_moments_μB": {"Ti": {"from": 0.38, "to": 0.84}, "V": 1.13, "W": 0.44}, "net_spin_moment_μB_per_formula_unit": 2.39}, "list_of_orders": [{"order": "parallel spins", "energy_meV_per_magnetic_atom": 0}, {"order": "spins opposed in 2/3 of the Ti1–V pairs at 3.16 Å (0.5 μB on only half of the Ti and no moment on W)", "energy_meV_per_magnetic_atom": 42}, {"order": "spins opposed in 1/4 of the Ti2–V pairs at 2.73 Å (0.3 μB on only half of the Ti, 0.9 μB on V and 0.2 μB on W)", "energy_meV_per_magnetic_atom": 45}]}, "ground_state": {"method": "r²SCAN", "program": "dft", "energy_above_hull_meV_per_atom": 75}, "notes_on_the_results": {"notes": ["By their coarse meshes of k-points, the list's energies can be several meV off.", "The opposed moments on W are too small to count in the order's name, and over 0.5 μB they would make it ferrimagnetic.", "This is the lowest state found from 13 collinear starts. The list's distances and energies, per magnetic atom, are from rougher runs with fewer k-points, on the structure relaxed from parallel spins. With the two compared states relaxed and with the full k-points, the best other state lies 39 meV per magnetic atom higher. The list leaves out further states, from +47 up. The atoms that count as magnetic here are half of the Ti and all of the V."]}}